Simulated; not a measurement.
{"formula": "SrSbS2F", "space_group": "P-1", "property": "point defect", "of": {"defect": "Tb on Sr's site", "site": ["Sr", "2i", 0.2318, 0.4792, 0.106]}, "method": {"name": "HSE06 supercell at one k-point, with the atoms held where r²SCAN+rVV10 left them after a search in PBEsol, and corrected for its size, with the 4f electrons of Tb held in the core, as many as Tb³⁺ has", "program": "VASP 6.6.1, with our DFT code for the band gap and the permittivities, and pydefect 0.10.1 for the correction", "known_error": "This sort of defect wasn't checked systematically, but donors' levels deeper than 0.1 eV were 0.3 eV from measured ones on average, and anion vacancies' 0.5 eV; any level at which the 4f shell of Tb gains or loses an electron is missing, and so is any charge that needs one."}, "notes": ["Charges from +1 to −1 were calculated, in a supercell of 80 atoms whose images lie 11.7 Å apart. There, at one mean-value k-point, away from Γ, VASP relaxed twelve defect structures with PBEsol, and then, with r²SCAN+rVV10, the best at each charge that the defect held. A relaxation stops, often at its first step in the second functional, once it is predicted to gain under 4 meV more in the first or 8 meV in the second, and that gain is counted. One that runs out of steps may have up to 50 meV left. The size correction (after Kumagai and Oba) uses a static permittivity of 10.0 to 14.3 by axis. Of two sites it is on the one that is lowest at a charge of +1, by 0.00 eV in PBEsol. Its other charges were started only there, and on another site its levels may differ.", "VASP then ran HSE06 on three of the defect's structures and on the perfect cell, with the atoms held. Those are the states that were stable in r²SCAN or might become so, and the hybrid hasn't tested any other charge. The valence-band top is the perfect cell's highest level, moved by r²SCAN's step from its k-point to the true top, and the gap of 2.1 eV is HSE06's by our DFT code. These values leave out spin–orbit coupling, which hardly changes the ground state's gap.", "The 4f electrons of Tb are held in the core, so any band edge, level or trapping that they would bring is left out.", "This Tb has its usual valence at a charge of +1, so at −1 the last electrons may be trapped on the host's atoms beside it. Only the nearest neighbours are listed, so longer bonds may be left out.", "The remaining notes are on the crystal's structure and ground state.", "The gap in r²SCAN+rVV10 is typically 20 to 30% too narrow, by our tests."], "caution": "Some of these results are doubtful; see the notes after them.", "structure": {"cell": {"a": 5.785, "b": 5.857, "c": 13.34, "alpha": 85.58, "beta": 86.12, "gamma": 89.84}, "sites": [["Sr", "2i", 0.2318, 0.4792, 0.106], ["Sr", "2i", 0.2682, 0.0162, 0.8939], ["Sb", "2i", 0.2295, 0.9635, 0.3688], ["Sb", "2i", 0.2735, 0.5975, 0.6318], ["S", "2i", 0.1599, 0.3813, 0.3772], ["S", "2i", 0.2186, 0.9615, 0.1909], ["S", "2i", 0.2809, 0.5278, 0.8093], ["S", "2i", 0.335, 0.0203, 0.6291], ["F", "2i", 0.0001, 0.2489, 0.9993], ["F", "2i", 0.5, 0.2516, 0.9992]], "relaxed_in": "r²SCAN+rVV10", "starting_structure": "a calculated one from the Open Quantum Materials Database"}, "values": {"host_band_gap_eV": 2.06, "stable_charges": null, "transition_levels": [{"charges": "+1/-1", "above_valence_band_eV": null, "below_conduction_band_eV": null}]}, "ground_state": {"method": "r²SCAN+rVV10", "program": "our DFT code", "energy_above_hull_meV_per_atom": 0, "magnetic_order": "none"}, "notes_on_the_results": {"notes": ["The study in r²SCAN has these doubts. At a charge of −1, but for the move of the conduction-band bottom to HSE06's, electrons are bound hardly more deeply than in the perfect crystal, if at all, and may lie on the host. So that charge isn't counted. Whether a charge more negative than +1 is stable isn't known, since that turns on an energy that this method can't give. The hybrid ran only on its structures, so a level beside a charge of −1 isn't settled here either.", "As the Fermi level rises through the gap, the defect's charge seems to go from +1 to −1. (+1/−1) isn't settled, and came out 1.97 eV above the valence-band top and 0.09 eV below the conduction-band bottom. It takes more than one electron at once, but there the charge 0 lies 0.06 eV higher by a hydrogen-like estimate, so near that a negative U isn't shown.", "Counting from the valence-band top, the study from r²SCAN+rVV10's energies, in the same gap, has (+1/−1) at 1.91 eV. Not all of that study's levels are settled.", "At a charge of +1, it has 4 F at 2.27 Å and 4 S at 2.98 to 3.02 Å, where Sr had 4 F at 2.49 Å and 4 S at 3.10 to 3.15 Å. At a charge of −1, it has 4 F at 2.30 Å and 4 S at 2.87 to 3.03 Å, where Sr had 4 F at 2.49 Å and 4 S at 3.10 to 3.15 Å, and one S atom has moved 0.8 Å off its site."]}, "run_times": {"this_property": ["Our DFT code, r²SCAN single point (20 atoms, 24 k-points): 19 s on 4 vCPUs (AMD EPYC).", "Our DFT code, r²SCAN single point (20 atoms, 100 k-points): 16 s on 16 vCPUs (AMD EPYC).", "Our DFT code, r²SCAN single point with band energies, 3 runs (20 atoms, 24 k-points): from 8 s (bands at 15 k-points) to 13 s (bands at 70 k-points) on 16 vCPUs (AMD EPYC), summing to 33 s.", "Our DFT code, HSE06 single point with band energies (20 atoms, 24 k-points, bands at 3 k-points): 2.0 min on 32 vCPUs (Intel Xeon).", "Our DFT code, r²SCAN single point with band energies (20 atoms, 50 k-points, bands at 4 k-points): 13 s on 16 vCPUs (Intel Xeon).", "Our DFT code, r²SCAN DFPT Γ-point phonons, permittivity and Born charges with their ground state (20 atoms, 36 k-points, further k-points of its own for the field's response): 4.0 min on 16 vCPUs (Intel Xeon).", "pydefect, finite-size charge corrections, 13 runs: 2 to 4 s each on 4 vCPUs, summing to 30 s.", "Its runs, timed or not, include those on the perfect crystal, and the semilocal search for the defect's structures."]}}